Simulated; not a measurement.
{"formula": "Ni6RhZn", "space_group": "P4/mmm", "property": "electric field gradients and quadrupole couplings", "method": {"name": "r²SCAN", "program": "our DFT code", "known_error": "In our tests on 74 crystals, none a known magnet or with a U, 83 quadrupole couplings lay typically 10% from the measured ones, but small ones can be far off, and in four salts with nearly degenerate d orbitals Fe's Mössbauer splittings were mostly 1.6 to 3 times too large."}, "notes": ["The gradients are for atoms at rest. Vzz is the tensor's principal value of largest size. A coupling is the size of eQVzz/h, for the isotope's tabulated quadrupole moment Q (Stone, IAEA, INDC(NDS)-0833, 2021). A site's number counts its element's sites in the structure's order.", "The gradients are those of the magnetic state, whose order, uneven filling of the orbitals or slight distortion can give a site a gradient or an asymmetry that the structure's symmetry forbids. Where it makes a site's atoms differ, the largest is given. An NQR line leaves out the hyperfine field of that order, which would split it.", "The remaining notes are on the crystal's structure and ground state.", "r²SCAN can give a metal moments that are too large, or that the real one lacks, and can choose the wrong order."], "caution": "Some of these results are doubtful; see the notes after them.", "values": {"sites": {"Ni1": {"Vzz_1e21_V_per_m2": 1.36, "asymmetry": 0.0, "isotope": "61Ni", "quadrupole_coupling_size_MHz": 5.32, "highest_NQR_line_MHz": 2.66}, "Ni2": {"Vzz_1e21_V_per_m2": 1.34, "asymmetry": 0.0, "isotope": "61Ni", "quadrupole_coupling_size_MHz": 5.27, "highest_NQR_line_MHz": 2.63}, "Ni3": {"Vzz_1e21_V_per_m2": 0.89, "asymmetry": 0.14, "isotope": "61Ni", "quadrupole_coupling_size_MHz": 3.49, "highest_NQR_line_MHz": 1.75}, "Rh": {"Vzz_1e21_V_per_m2": -0.56, "asymmetry": 0.0}, "Zn": {"Vzz_1e21_V_per_m2": 0.24, "asymmetry": 0.0, "Vzz_axis": "along c", "isotope": "67Zn", "quadrupole_coupling_size_MHz": 0.706, "highest_NQR_line_MHz": 0.212}}}, "structure": {"cell": {"a": 3.567, "c": 7.079}, "sites": [["Ni", "1a", 0, 0, 0], ["Ni", "1b", 0, 0, 0.5], ["Ni", "4i", 0, 0.5, 0.2521], ["Rh", "1c", 0.5, 0.5, 0], ["Zn", "1d", 0.5, 0.5, 0.5]], "relaxed_in": "r²SCAN", "starting_structure": "a calculated one from the Alexandria database"}, "ground_state": {"method": "r²SCAN", "program": "our DFT code", "energy_above_hull_meV_per_atom": 48, "magnetic_order": "ferromagnetic"}, "notes_on_the_results": {"notes": ["The gradient at Ni1, Ni2 and Ni3 is less sure than the known error says. In our repeats of gradients over 0.3 × 10²¹ V/m² that passed our other checks, our DFT code's and VASP's sizes differed by over a quarter at 17 of 48 sites of Ni and 12 of 44 of Ir, against 4% of all others.", "At Ni1, Ni2, Ni3 and Rh, a coarser mesh of k-points may change the gradient by up to a quarter, or by 0.04 × 10²¹ V/m² where it is small.", "The remaining notes are on the crystal's structure and ground state.", "The ground state leaves out spin–orbit coupling, which is strong on Rh, and can change or remove the moments, and with them the order and any gap."]}, "run_times": {"this_property": ["Our DFT code, r²SCAN single point with electric field gradients, 2 runs (8 atoms, spin-polarised): 26 s (1,944 k-points) and 39 s (4,096 k-points) on 16 vCPUs (AMD EPYC)."]}}